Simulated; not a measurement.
{"formula": "Ba2Ag2ZnO2Se2", "space_group": "Cmce", "property": "band gap", "method": {"name": "HSE06, without phonons or spin–orbit coupling, but for the values that name the coupling", "program": "dft", "known_error": "In our tests on 80 compounds of Cu or Ag, HSE06 missed the measured gap by 0.35 eV on average, and was usually too narrow."}, "values": {"band_gap_eV": 2.02, "gap_type": "direct", "valence_top_at": "Γ", "conduction_bottom_at": "Γ", "least_direct_gap_eV": 2.02, "band_gap_with_spin_orbit_eV": 1.93}, "structure": {"cell": {"a": 20.159, "b": 6.063, "c": 6.063}, "sites": [["Ag", "8e", 0.25, 0.2476, 0.25], ["Ba", "8d", 0.4131, 0, 0], ["Zn", "4a", 0, 0, 0], ["O", "8f", 0, 0.2156, 0.2156], ["Se", "8d", 0.163, 0, 0]], "relaxed_in": "r²SCAN", "starting_structure": "a calculated one from the Materials Project"}, "ground_state": {"method": "r²SCAN", "program": "dft", "energy_above_hull_meV_per_atom": 21, "band_gap_eV": 1.53, "magnetic_order": "none"}, "notes_on_the_results": {"notes": ["The gap with spin–orbit coupling is HSE06's, less the 0.09 eV that the coupling takes from the gap in r²SCAN on this structure."]}, "run_times": {"this_property": ["HSE06 single point (18 atoms, 36 k-points): 33 s on 16 vCPUs (AMD EPYC).", "r²SCAN+SOC single point with band energies (18 atoms, 36 k-points, with a search for the band edges over many further k-points): 34 s on 16 vCPUs (AMD EPYC).", "Together these used 18 vCPU-minutes.", "Of these, the runs added for a study of the band edges with spin–orbit coupling (methods run: r²SCAN+SOC) used 9.1 vCPU-minutes.", "A calculation may also rest on runs that weren't added for it."]}}